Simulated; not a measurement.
{"formula": "SrAg2O4", "space_group": "I4_1/a", "property": "Bader charges", "method": {"name": "r²SCAN, with Bader's analysis of the density", "program": "our DFT code", "known_error": "In our tests on over 100 crystals, our DFT code's and VASP's mean charges of an element differed by 0.01 e in the median, and by about 0.3 e at most, in perchlorates, where our DFT code's match a calculation with all the electrons."}, "notes": ["A Bader charge is not an oxidation state: in a salt it's usually smaller, and in an alloy it also counts how the atoms share the space.", "Our own script averages the atoms' charges, and gives any maximum of the density on a bond between two like atoms of a non-metal or metalloid to those atoms.", "The remaining notes are on the crystal's structure and ground state.", "In our tests on oxides and fluorides of Cu or Ag that is beyond divalent, the gap in r²SCAN was typically 45 to 65% narrower than HSE06's, which may itself be too wide."], "values": {"mean_charges_e": {"Ag": 1.15, "Sr": 1.66, "O": -0.99}, "mean_basin_volumes_Å3": {"Ag": 14.1, "Sr": 16.2, "O": 12.9}}, "structure": {"origin_choice": 2, "cell": {"a": 6.143, "c": 10.2}, "sites": [["Ag", "8c", 0, 0, 0], ["Sr", "4b", 0, 0.25, 0.625], ["O", "16f", 0.1436, 0.0315, 0.8248]], "relaxed_in": "r²SCAN", "starting_structure": "a calculated one from the Open Quantum Materials Database"}, "ground_state": {"method": "r²SCAN", "program": "our DFT code", "energy_above_hull_meV_per_atom": 0, "magnetic_order": "none"}, "run_times": {"this_property": ["Our DFT code, r²SCAN single point with Bader charges (14 atoms, 200 k-points): 11 s on 4 vCPUs (AMD EPYC)."]}}